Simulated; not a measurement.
{"formula": "Sc5Fe2Ag", "space_group": "I4/mcm", "property": "plasma frequency and Fermi velocity", "method": {"name": "r²SCAN", "program": "The DFT code and BoltzTraP2 26.3.1", "known_error": "In our tests on 28 metals, its plasma frequencies missed the measured ones by 13% in the median and were mostly too high, most of all in the magnets Fe and FeSn, at 1.7 and 2.6 times the measured."}, "notes": ["BoltzTraP2 interpolated the bands from 1183 irreducible k-points. The sums over the Fermi surface are at 300 K, without spin–orbit coupling. The plasma frequency is Drude's, unscreened. All electrons are taken to have one mean free path λ, which isn't calculated. Correlations that make electrons heavier are left out.", "These are the figures of the magnetic order that is given, and can change much with that order.", "The remaining notes are on the crystal's structure and ground state.", "r²SCAN puts the magnetic metals Cr, Fe and Co too low in energy beside many of their compounds, so one that has been made can seem unstable, most of all where that element is among its competing phases.", "r²SCAN can give a metal moments that are too large, or that the real one lacks, and can choose the wrong order."], "structure": {"cell": {"a": 7.264, "c": 12.167}, "sites": [["Sc", "4c", 0, 0, 0], ["Sc", "16l", 0.1636, 0.6636, 0.1402], ["Fe", "8h", 0.3812, 0.8812, 0], ["Ag", "4a", 0, 0, 0.25]], "relaxed_in": "r²SCAN", "starting_structure": "a guess, made by putting other elements into a known structure and scaling its cell"}, "values": {"plasma_frequency_eV": 1.99, "rms_fermi_velocity_1e5_m_per_s": 1.87, "resistivity_times_mean_free_path_1e-16_ohm_m2": 26.8, "lowest_plasma_frequency_eV": 1.87, "highest_plasma_frequency_eV": 2.04, "resistivity_times_mean_free_path_along_best_axis_1e-16_ohm_m2": 25.0, "resistivity_times_mean_free_path_along_worst_axis_1e-16_ohm_m2": 31.3, "spin_polarisation_of_current_percent": 24}, "ground_state": {"method": "r²SCAN", "program": "dft", "energy_above_hull_meV_per_atom": 78, "magnetic_order": "ferromagnetic"}, "notes_on_the_results": {"notes": ["The plasma frequency is 2.04 eV in the ab plane and 1.87 along c, with a root mean square of 1.99.", "The resistivity times λ is 25.0 × 10⁻¹⁶ Ω m² in the ab plane and 31.3 along c, with a harmonic mean of 26.8.", "The mean plasma frequency is 1.56 eV for the majority spin and 1.22 eV for the minority spin, which add in squares. In these sums the two spins have 0.28 and 0.59 states per eV and atom, with root-mean-square velocities of 2.61 and 1.40 × 10⁵ m/s. With one relaxation time, the current's spin polarisation is 24%, in favour of the majority spin."]}, "run_times": {"this_property": ["r²SCAN single point with band energies, 12 runs (16 atoms, 288 k-points, spin-polarised): from 24 s (bands at 75 k-points) to 3.7 min (bands at 320 k-points) on 16 vCPUs, summing to 13 min.", "BoltzTraP2, band interpolation and Boltzmann transport, 5 runs (16 atoms): from 5 s (20 bands, 30 irreducible k-points) to 17 s (21 bands, 1,183 irreducible k-points) on 4 vCPUs (AMD EPYC), summing to 41 s.", "Together these used 3.6 vCPU-hours."]}}